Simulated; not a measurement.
{"formula": "Mn3WO6", "space_group": "R-3", "property": "surface energy and band edges", "of": {"face": "(1 1 -2 0)", "termination": "half a plane of Mn, with 2 O at 0.66 Å beneath it as cut"}, "method": {"name": "r²SCAN+U (U = 1.7 eV on Mn and 3 eV on W) on a slab, with HSE06 for the band edges that are marked so", "program": "dft", "known_error": "Magnets with a gap are untested, and on ten faces of other crystals ionisation energies were on average 0.8 eV too low in r²SCAN and 0.4 eV off in HSE06, and up to 1.7 and 1.1 too low. No slab in those tests had a U."}, "notes": ["The slab was started in the crystal's magnetic order, and no other was tried at the face.", "The band edges are the crystal's own, and leave out the face's states in the gap.", "The moments are sizes, for each element's outermost atoms, however deep those lie. Each is within a sphere whose radius is about 0.4 of its atom's shortest bond, so a change in that bond at the face changes the value by that alone.", "The cut leaves half of one plane on each side, and a face that ends in a whole plane can have very different values.", "The cut breaks 22.3 Mn–O (2.10 to 2.35 Å) bonds per nm², for the two new faces together.", "With a U, the d or f electrons at a face may have several states, and no other was sought.", "The slab is bare and stoichiometric. A learned potential (PET-OMat) chose its cut and starting positions, from which r²SCAN+U relaxed it, with its middle held. A reconstruction may have been missed.", "The values leave out spin–orbit coupling.", "The remaining notes are on the crystal's structure and ground state.", "In our tests on oxides of divalent Mn or Ni, the gap in r²SCAN with a U was mostly too narrow, by up to 1.8 eV.", "r²SCAN+U can choose the wrong magnetic order, or give one to a crystal that really has none."], "caution": "The crystal's structure or ground state is in some doubt; see the notes after the results.", "values": {"surface_energy_J_per_m2": 0.96, "ionisation_energy_eV": 4.26, "electron_affinity_eV": 2.41, "ionisation_energy_hse06_eV": 4.78, "electron_affinity_hse06_eV": 2.08, "gap_at_face_eV": 1.74, "empty_surface_states_below_conduction_bottom_eV": 0.11, "tensile_surface_stress_averaged_over_directions_N_per_m": 0.1, "outer_atoms_move_out_from_slab_middle_A": {"Mn": -0.52}, "moment_within_spheres_of_topmost_atoms_μB": {"Mn": 3.77}, "their_moment_within_spheres_in_the_crystal_μB": {"Mn": 4.14}}, "structure": {"cell": {"a": 8.89, "c": 10.475}, "sites": [["Mn", "18f", 0.039, 0.2684, 0.2103], ["W", "3a", 0, 0, 0], ["W", "3b", 0, 0, 0.5], ["O", "18f", 0.0194, 0.1817, 0.8893], ["O", "18f", 0.0257, 0.1929, 0.3996]], "relaxed_in": "r²SCAN+U (U = 1.7 eV on Mn and 3 eV on W)", "starting_structure": "a measured one from the Crystallography Open Database", "slab": {"atoms": 100, "thickness_A": 22.2, "surface_cell": {"a": 6.2, "b": 8.67, "gamma": 92.1}}}, "ground_state": {"method": "r²SCAN+U", "program": "dft", "energy_above_hull_meV_per_atom": 14, "magnetic_order": "ferrimagnetic", "kind_of_order_is_decided_in_this_method": false}, "notes_on_the_results": {"notes": ["The remaining notes are on the crystal's structure and ground state.", "The magnetic order is undecided, since the lowest states are too close to rank with confidence.", "The gap depends on the order: in r²SCAN+U and on the same k-points, another state, with opposed spins and no net moment, has a gap that is 0.32 eV wider."]}, "run_times": {"this_property": ["The learned potential PET-OMat, first guess at the structure, which DFT may not use (20 atoms): 9 s on 4 vCPUs (Intel Xeon).", "The learned potential PET-OMat, screening and relaxations of candidate slabs, 5 runs: from 93 s (at most 96 atoms, 1 face) to 8.9 min (at most 200 atoms, 5 faces) on 16 vCPUs, summing to 22 min.", "r²SCAN+U relaxation in a fixed cell, 4 runs (6 k-points, spin-polarised, cell with vacuum): from 47 s (60 atoms, 8 steps) to 2.2 min (100 atoms, 8 steps) on 16 vCPUs (AMD EPYC), summing to 6.2 min.", "r²SCAN+U single point, 9 runs (spin-polarised): from 15 s (20 atoms, 4×4×4 k-mesh) to 2.9 min (60 atoms, 16 k-points, cell with vacuum) on 16 vCPUs (AMD EPYC), summing to 14 min.", "r²SCAN+U single point, 3 runs (spin-polarised): from 19 s (20 atoms, 72 k-points) to 2.2 min (60 atoms, 12 k-points, cell with vacuum) on 4 vCPUs, summing to 3.3 min.", "r²SCAN+U single point, 2 runs (60 atoms, 81 k-points, spin-polarised, cell with vacuum): 7.0 to 10 min each on 32 vCPUs.", "r²SCAN+U single point with band energies, 3 runs (spin-polarised): from 9 s (20 atoms, 36 k-points, bands at 1 k-point) to 4.5 min (100 atoms, 12 k-points, bands at 20 k-points, cell with vacuum) on 16 vCPUs (AMD EPYC), summing to 8.2 min.", "HSE06 single point with band energies (20 atoms, 36 k-points, bands at 5 k-points, spin-polarised): 57 s on 16 vCPUs (AMD EPYC).", "HSE06 single point, 3 runs (60 atoms, 4 k-points, spin-polarised, cell with vacuum): 2.4 to 4.2 min each on 16 vCPUs (AMD EPYC), summing to 9.5 min.", "r²SCAN+U single point, 6 runs (spin-polarised): from 14 s (20 atoms, 63 k-points) to 5.6 min (100 atoms, 16 k-points, cell with vacuum) on 16 vCPUs (AMD EPYC), summing to 12 min.", "r²SCAN+U relaxation in a fixed cell, 2 runs (spin-polarised, cell with vacuum): 62 s (60 atoms, 4 k-points, 8 steps) and 6.7 min (100 atoms, 9 k-points, 9 steps) on 16 vCPUs (AMD EPYC).", "r²SCAN+U single point with band energies (100 atoms, 16 k-points, bands at 20 k-points, spin-polarised, cell with vacuum): 9.2 min on 16 vCPUs (AMD EPYC).", "Together these used 34 vCPU-hours.", "These runs were for 5 cuts of its faces together."]}}